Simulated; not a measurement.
{"formula": "NdBO3", "space_group": "P-1", "property": "orbital make-up of the electronic states", "method": {"name": "r²SCAN, with Löwdin's projections of the states", "program": "our DFT code", "known_error": "In our tests on 61 crystals, our DFT code and VASP agreed within 0.05 eV on a centre and 1 point on a share nine times in ten, but another choice of orbitals often changes a share by 10 to 60% of itself, and typically moves a centre by 0.1 eV, or by 0.3 for an early metal's d and 0.7 for a metal's p."}, "notes": ["Our DFT code projects the states on free atoms' orbitals, made orthogonal by Löwdin's method, and our own script averages over energy, so counts and shares are approximate.", "A shell's centre is the mean energy of the middle 80% of its filled states, over all its element's atoms, and its marks are the means around their 10% and 90% points. Its count includes its share of the bonds, so a formally empty shell has one too.", "What a shell has below the lowest energy that is counted, as in the 2s bands of N, O and F, is left out, so its count can be short.", "Energies are from the valence-band top, and states are counted down to −12 eV. A shell may have gaps between its marks, so its centre is a mean and needn't be a level. Weight in a distant band can pull a mark far out, and the centre too.", "The shares of the highest filled and the lowest empty state are means over any states that are degenerate with them. Those within 0.3 eV can differ, since a flatter band nearby can outweigh that state.", "The rest of the states lies in shells that aren't named, such as most elements' outer s, or in no orbital, as between the atoms. Most metals' empty p shells aren't projected on, so their neighbours' counts and shares take in part of that weight.", "The d shell of Nd is wide enough to take in part of the neighbours' states, so its weight in the filled states can be too high.", "The remaining notes are on the crystal's structure and ground state.", "A real form can lie above another if it is made at high pressure or temperature. DFT can also misrank two forms, as r²SCAN puts rutile above anatase, and hcp Co above bcc.", "Nd is calculated as trivalent, with its 4f electrons held in the core, so their moment and levels are left out. Its PAW file is pslibrary's, regenerated with an added f projector that was set by agreement with VASP.", "The gap in r²SCAN is usually too narrow, but the 4f levels that are left out, above all Pr's and Tb's, can really lie inside a wide gap, and make the real one narrower still."], "structure": {"cell": {"a": 6.313, "b": 6.576, "c": 6.576, "alpha": 93.77, "beta": 107.98, "gamma": 107.18}, "sites": [["Nd", "2i", 0.0627, 0.3475, 0.2711], ["Nd", "2i", 0.4365, 0.215, 0.8093], ["B", "2i", 0.0233, 0.7864, 0.2423], ["B", "2i", 0.4954, 0.2742, 0.2745], ["O", "2i", 0.0265, 0.0268, 0.767], ["O", "2i", 0.0877, 0.3601, 0.6469], ["O", "2i", 0.1481, 0.7171, 0.1301], ["O", "2i", 0.3753, 0.8308, 0.799], ["O", "2i", 0.3794, 0.3843, 0.1284], ["O", "2i", 0.4629, 0.2705, 0.4684]], "relaxed_in": "r²SCAN", "starting_structure": "a measured one from the Crystallography Open Database"}, "values": {"filled_shells": {"Nd 5d": {"electrons_per_atom": 1.1, "centre_eV": -2.93, "lower_mark_eV": -5.3, "upper_mark_eV": -0.9}, "B 2p": {"electrons_per_atom": 1.0, "centre_eV": -4.11, "lower_mark_eV": -4.9, "upper_mark_eV": -2.9}, "O 2p": {"electrons_per_atom": 4.9, "centre_eV": -2.43, "lower_mark_eV": -5.1, "upper_mark_eV": -0.5}}, "shares_within_0.3_eV_of_the_valence_band_top_percent": {"O 2p": 95, "Nd 5d": 3, "the rest": 2}, "shares_within_0.3_eV_of_the_conduction_band_bottom_percent": {"Nd 5d": 78, "B 2p": 9, "O 2p": 6, "the rest": 6}, "shares_of_the_highest_filled_state_percent": {"O 2p": 97, "Nd 5d": 2, "the rest": 1}, "shares_of_the_lowest_empty_state_percent": {"Nd 5d": 75, "B 2p": 13, "O 2p": 5, "the rest": 6}}, "ground_state": {"method": "r²SCAN", "program": "our DFT code", "energy_above_hull_meV_per_atom": 6, "magnetic_order_without_4f_moments": "none"}, "notes_on_the_results": {"notes": ["The remaining notes are on the crystal's structure and ground state.", "The crystal lies 6 meV per atom above another structure of this formula, a measured one (COD 7209470) in space group Pnma."]}, "run_times": {"this_property": ["Our DFT code, r²SCAN single point with density of states (20 atoms, 80 k-points, 810-point k-mesh for the density of states): 52 s on 16 vCPUs (AMD EPYC)."]}}